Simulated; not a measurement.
{"formula": "Ir2ZrAl", "space_group": "I4/mmm", "property": "Mössbauer parameters", "of": {"nucleus": "193Ir"}, "method": {"name": "r²SCAN", "program": "dft", "known_error": "These runs use's own PAW data, which differ from the ground state's."}, "notes": ["Spin–orbit coupling is left out, which can move the gradients at and beside Ir. In our tests it moved some heavy elements' by next to nothing, and Bi's in Bi₂Se₃ by over half.", "The line was fitted to shifts from −2.26 to +0.26 mm/s, so one outside that range may be further off."], "structure": {"cell": {"a": 4.243, "c": 7.014}, "sites": [["Ir", "4d", 0, 0.5, 0.25], ["Zr", "2a", 0, 0, 0], ["Al", "2b", 0, 0, 0.5]], "relaxed_in": "r²SCAN", "starting_structure": "a calculated one from the Alexandria database"}, "values": {"sites": {"Ir": {"isomer_shift_mm_per_s": 0.29, "quadrupole_splitting_mm_per_s": 1.54, "Vzz_1e21_V_per_m2": 10.0, "asymmetry": 0, "Vzz_axis": "along c"}}}, "ground_state": {"method": "r²SCAN", "program": "dft", "energy_above_hull_meV_per_atom": 10, "magnetic_order": "none"}, "notes_on_the_results": {"notes": ["The parameters are for atoms at rest. Velocities are for the γ ray of 73 keV. The splitting has the sign of eQVzz, for the ground level's tabulated quadrupole moment Q of +751 mb (Stone, IAEA, INDC(NDS)-0833, 2021).", "By Löwdin's projections in the DFT code, Ir's d orbitals hold 8.07 electrons, and dxy + dx²−y² − (dxz + dyz)/2 − dz² is −0.11, with z along the axis of Vzz. These counts move charge from anions to cations, so they compare only between sites with like neighbours, and to about 0.03 electron. A positive imbalance makes Vzz more positive, but uneven p orbitals, which aren't counted, often outweigh it.", "The isomer shift is against Ir metal, from the density at the nucleus by a straight line that is fitted to the measured shifts of 7 sites. So few sites make the known error itself unsure, and five of them are complex ions, which we calculated in salts of our own choice."]}, "run_times": {"this_property": ["r²SCAN single point with electric field gradients (4 atoms, 16,000 k-points): 65 s on 4 vCPUs (Intel Xeon).", "r²SCAN single point with electric field gradients on a coarser k-mesh as a check (4 atoms, 19×19×19 k-mesh): 41 s on 4 vCPUs (Intel Xeon).", "r²SCAN single point (4 atoms, 3,456 k-points): 18 s on 4 vCPUs (AMD EPYC).", "Together these used 8.3 vCPU-minutes."]}}